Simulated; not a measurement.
{"formula": "Ba2CePaO6", "space_group": "Fm-3m", "property": "band gap", "method": {"name": "HSE06, without phonons or spin–orbit coupling", "program": "dft", "known_error": "We have no test on such magnets, and in our tests on 44 magnetic insulators of 3d metals HSE06 missed the measured gap by 0.7 eV on average."}, "notes": ["Spin–orbit coupling, which is left out, splits a partly filled f shell, and may change this gap markedly.", "The remaining notes are on the crystal's structure and ground state.", "Few compounds of Pa have been made, so a missing competing phase is likelier than usual.", "r²SCAN leaves the 4f electron of trivalent Ce at the Fermi level, which can make an insulator a metal. A partly filled 4f shell has several states in r²SCAN, and a calculation can end in one that is up to 0.1 eV per atom above the lowest.", "r²SCAN can choose the wrong magnetic order, or give one to a crystal that really has none."], "caution": "The crystal's structure or ground state is in some doubt; see the notes after the results.", "structure": {"cell": {"a": 8.985}, "sites": [["Ba", "8c", 0.25, 0.25, 0.25], ["Ce", "4a", 0, 0, 0], ["Pa", "4b", 0.5, 0.5, 0.5], ["O", "24e", 0.2588, 0, 0]], "relaxed_in": "r²SCAN", "starting_structure": "a calculated one from the Materials Project"}, "values": {"band_gap_eV": 2.34, "gap_type": "direct", "valence_top_at": "Γ", "conduction_bottom_at": "Γ", "least_direct_gap_eV": 2.34, "band_gap_with_spin_orbit_eV": null}, "ground_state": {"method": "r²SCAN", "program": "dft", "energy_above_hull_meV_per_atom": 70, "band_gap_eV": 0.14, "band_gap_with_spin_orbit_eV": 0.12, "magnetic_order": "ferromagnetic", "kind_of_order_is_decided_in_this_method": false}, "notes_on_the_results": {"notes": ["Both edges belong to the majority spin.", "The valence bands are as high at W, to within 0.01 eV.", "HSE06 with spin–orbit coupling isn't set up here for magnets. The change that the coupling makes in r²SCAN would leave a gap of 2.32 eV, but what it does to this partly filled shell there needn't hold in HSE06.", "The remaining notes are on the crystal's structure and ground state.", "The crystal lies 70 meV per atom above another structure of this formula, one built by analogy with a form of Ba₂LaTaO₆, in space group P2_1/c.", "The magnetic order is undecided, since the lowest states are too close to rank with confidence."]}, "run_times": {"this_property": ["HSE06 single point with band energies (10 atoms, 4×4×4 k-mesh, bands at 2 k-points, spin-polarised): 75 s on 16 vCPUs (AMD EPYC)."]}}